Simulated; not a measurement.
{"formula": "AgIrO4", "space_group": "P-1", "property": "orbital make-up of the electronic states", "method": {"name": "r²SCAN, with Löwdin's projections of the states", "program": "our DFT code", "known_error": "In our tests on 61 crystals, our DFT code and VASP agreed within 0.05 eV on a centre and 1 point on a share nine times in ten, but another choice of orbitals often changes a share by 10 to 60% of itself, and typically moves a centre by 0.1 eV, or by 0.3 for an early metal's d and 0.7 for a metal's p."}, "notes": ["Our DFT code projects the states on free atoms' orbitals, made orthogonal by Löwdin's method, and our own script averages over energy, so counts and shares are approximate.", "A shell's centre is the mean energy of the middle 80% of its filled states, over all its element's atoms, and its marks are the means around their 10% and 90% points. Its count includes its share of the bonds, so a formally empty shell has one too.", "What a shell has below the lowest energy that is counted, as in the 2s bands of N, O and F, is left out, so its count can be short.", "Energies are from the Fermi level, and states are counted down to −12 eV. A shell may have gaps between its marks, so its centre is a mean and needn't be a level. Weight in a distant band can pull a mark far out, and the centre too.", "Densities of states are of both spins, and are converged to about 5%, except beside narrow peaks and in dips. Those at the Fermi level are averaged over about 0.1 eV, so beside a steep edge they take in its tail.", "The rest of the states lies in shells that aren't named, such as most elements' outer s, or in no orbital, as between the atoms. Most metals' empty p shells aren't projected on, so their neighbours' counts and shares take in part of that weight.", "These states are calculated without spin–orbit coupling, which would split Ir 5d.", "The remaining notes are on the crystal's structure and ground state.", "Without a U, r²SCAN can turn an insulating oxide or halide with moments into a metal.", "The magnetic orders were compared without spin–orbit coupling, which is strong on Ir, and can change which is lowest.", "r²SCAN can give a metal moments that are too large, or that the real one lacks, and can choose the wrong order."], "values": {"filled_shells": {"Ag 4d": {"electrons_per_atom": 9.4, "centre_eV": -3.2, "lower_mark_eV": -5.6, "upper_mark_eV": -1.3}, "Ir 5d": {"electrons_per_atom": 6.1, "centre_eV": -5.22, "lower_mark_eV": -7.8, "upper_mark_eV": -0.7}, "O 2p": {"electrons_per_atom": 4.8, "centre_eV": -4.08, "lower_mark_eV": -7.4, "upper_mark_eV": -1.1}}, "states_at_the_fermi_level_per_eV_per_atom": 0.29, "mean_states_per_eV_per_atom_in_ranges_from_the_fermi_level": {"−1.5 to 0 eV": 0.56, "−0.3 to 0 eV": 0.49, "0 to 0.3 eV": 0.43, "0 to 1.5 eV": 0.44}, "shares_at_the_fermi_level_percent": {"O 2p": 51, "Ir 5d": 32, "Ag 4d": 12, "the rest": 5}, "states_at_the_fermi_level_per_eV_per_atom_of_its_element": {"Ag 4d": 0.21, "Ir 5d": 0.55, "O 2p": 0.22}}, "structure": {"cell": {"a": 4.844, "b": 5.123, "c": 5.963, "alpha": 89.59, "beta": 85.13, "gamma": 84.98}, "sites": [["Ag", "2i", 0.0193, 0.2375, 0.1753], ["Ir", "2i", 0.4897, 0.2516, 0.6495], ["O", "2i", 0.2288, 0.4046, 0.8651], ["O", "2i", 0.2805, 0.955, 0.5979], ["O", "2i", 0.2864, 0.8916, 0.1432], ["O", "2i", 0.2991, 0.452, 0.4099]], "relaxed_in": "r²SCAN", "starting_structure": "a calculated one from the Open Quantum Materials Database"}, "ground_state": {"method": "r²SCAN", "program": "our DFT code", "energy_above_hull_meV_per_atom": 58, "magnetic_order": "antiferromagnetic"}, "notes_on_the_results": {"notes": ["Within 1.5 eV of the Fermi level the density of states, per eV and atom and averaged over about 0.1 eV, is highest (0.77) at the lower end of that range. Within 1.5 eV of the Fermi level it is lowest (0.098) at the upper end of that range."]}, "run_times": {"this_property": ["Our DFT code, r²SCAN single point with density of states (12 atoms, 336 k-points, 2,002-point k-mesh for the density of states, spin-polarised): 3.8 min on 16 vCPUs (AMD EPYC)."]}}